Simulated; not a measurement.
{"formula": "ScTiTe4", "space_group": "P2/m", "property": "plasma frequency and Fermi velocity", "method": {"name": "r²SCAN+rVV10", "program": "The DFT code and BoltzTraP2 26.3.1", "known_error": "In our tests on 28 metals, its plasma frequencies missed the measured ones by 13% in the median and were mostly too high, most of all in the magnets Fe and FeSn, at 1.7 and 2.6 times the measured."}, "notes": ["BoltzTraP2 interpolated the bands from 325 irreducible k-points. The sums over the Fermi surface are at 300 K, without spin–orbit coupling. The plasma frequency is Drude's, unscreened. All electrons are taken to have one mean free path λ, which isn't calculated. Correlations that make electrons heavier are left out."], "structure": {"cell": {"a": 6.55, "b": 3.873, "c": 6.793, "beta": 90.14}, "sites": [["Sc", "1a", 0, 0, 0], ["Ti", "1f", 0, 0.5, 0.5], ["Te", "2m", 0.257, 0, 0.3441], ["Te", "2n", 0.2646, 0.5, 0.8199]], "relaxed_in": "r²SCAN+rVV10", "starting_structure": "a calculated one from the Alexandria database"}, "values": {"plasma_frequency_eV": 3.34, "rms_fermi_velocity_1e5_m_per_s": 6.12, "resistivity_times_mean_free_path_1e-16_ohm_m2": 28.6, "lowest_plasma_frequency_eV": 2.62, "highest_plasma_frequency_eV": 3.73, "resistivity_times_mean_free_path_along_best_axis_1e-16_ohm_m2": 22.9, "resistivity_times_mean_free_path_along_worst_axis_1e-16_ohm_m2": 45.0}, "ground_state": {"method": "r²SCAN+rVV10", "program": "dft", "energy_above_hull_meV_per_atom": 53, "magnetic_order": "none"}, "notes_on_the_results": {"notes": ["The plasma frequency is 3.73 eV along b, 3.57 at 5° from the normal to the ab plane and 2.62 at 5° from a, with a root mean square of 3.34. On their own k-mesh, these sums have 0.33 states per eV and atom at the Fermi level.", "The resistivity times λ is 22.9 × 10⁻¹⁶ Ω m² along b, 25.5 at 4° from the normal to the ab plane and 45.0 at 4° from a, with a harmonic mean of 28.6."]}, "run_times": {"this_property": ["r²SCAN+rVV10 single point with band energies, 3 runs (6 atoms, 240 k-points): from 9 s (bands at 117 k-points) to 10 s (bands at 320 k-points) on 16 vCPUs (AMD EPYC), summing to 29 s.", "BoltzTraP2, band interpolation and Boltzmann transport, 2 runs (6 atoms, 4 bands): 6 s (117 irreducible k-points) and 6 s (325 irreducible k-points) on 4 vCPUs (AMD EPYC).", "Together these used 8.5 vCPU-minutes."]}}